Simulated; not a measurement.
{"formula": "Mn2PtSe6", "space_group": "C2/m", "property": "altermagnetism and spin splitting", "method": {"name": "r²SCAN+rVV10", "program": "dft", "known_error": "Its classing of a given order agreed with a second analysis for all 137 antiferromagnets in our tests, so it is as sure as the calculated order and structure."}, "notes": ["These values belong to the calculated collinear order, which may well not be the real one, and another order would have others.", "The values leave out spin–orbit coupling.", "The remaining notes are on the crystal's structure and ground state.", "The ground state's band edges weren't searched for again with spin–orbit coupling, so its gap with that may be too wide. The ground state's two gaps alone don't show whether spin–orbit coupling has inverted the bands.", "r²SCAN+rVV10 can choose the wrong magnetic order, or give one to a crystal that really has none."], "caution": "The crystal's structure or ground state is in some doubt; see the notes after the results.", "structure": {"cell": {"a": 15.77, "b": 3.601, "c": 7.211, "beta": 104.14}, "sites": [["Mn", "4i", 0.3316, 0, 0.6649], ["Pt", "2a", 0, 0, 0], ["Se", "4i", 0.1641, 0, 0.0948], ["Se", "4i", 0.1696, 0, 0.5735], ["Se", "4i", 0.4939, 0, 0.7567]], "relaxed_in": "r²SCAN+rVV10", "starting_structure": "a calculated one from the Alexandria database"}, "values": {"is_altermagnet": false, "largest_spin_moment_within_a_sphere_μB": 3.24}, "ground_state": {"method": "r²SCAN+rVV10", "program": "dft", "energy_above_hull_meV_per_atom": 21, "magnetic_order": "antiferromagnetic"}, "notes_on_the_results": {"notes": ["In the calculated order, spins are parallel out to 6.20 Å, and opposed in all of the Mn–Mn pairs at 6.25 Å and in all at 6.27 Å. The real crystal's pattern can be another.", "It isn't an altermagnet, since a translation takes one spin's atoms to the other's, which makes the two spins' bands the same at every k-point. None of the orders that were searched is one.", "The remaining notes are on the crystal's structure and ground state.", "Calculated moments can open a gap as narrow as this crystal's in one that is really a metal, as r²SCAN's do in TaSe₂, though a real gap may also be wider."]}}